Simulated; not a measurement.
{"formula": "Y4C7", "space_group": "P2_1/c", "property": "point defect", "of": {"defect": "Si on C's site", "site": ["C", "2a", 0, 0, 0]}, "method": {"name": "r²SCAN supercell at one k-point, searched from several starting structures in PBEsol, corrected for its size, and set against HSE06's band edges", "program": "VASP 6.6.1, with our DFT code for the band edges and the permittivity, and pydefect 0.10.1 for the correction", "known_error": "This sort of defect wasn't checked systematically, but donors' levels deeper than 0.1 eV were 0.4 eV from measured ones on average, and anion vacancies' 0.6 eV; formation energies were 0.5 eV off for Schottky and Frenkel pairs, nearly all in halides, and a like calculation of neutral oxygen vacancies was 0.8 eV off; those tests had no host whose gap r²SCAN closes."}, "notes": ["An electron that might trap itself beside it wasn't sought. Only the nearest neighbours are listed, so longer bonds may be left out. An element's sites are numbered in the order in which the structure lists them."], "caution": "Some of these results are doubtful; see the notes after them.", "values": {"stable_charges": null, "transition_levels": null, "formation_energy_with_fermi_level_at_valence_band_top_eV": null, "formation_energy_with_fermi_level_in_mid_gap_eV": null}, "structure": {"cell": {"a": 3.712, "b": 13.71, "c": 6.471, "beta": 104.61}, "sites": [["Y", "4e", 0.0542, 0.1632, 0.1605], ["Y", "4e", 0.3675, 0.0553, 0.7397], ["C", "2a", 0, 0, 0], ["C", "4e", 0.2667, 0.6049, 0.0495], ["C", "4e", 0.3805, 0.6964, 0.0472], ["C", "4e", 0.4674, 0.2162, 0.9237]], "relaxed_in": "r²SCAN", "starting_structure": "a calculated one from the Materials Project"}, "ground_state": {"method": "r²SCAN", "program": "our DFT code", "energy_above_hull_meV_per_atom": 0, "magnetic_order": "none"}, "notes_on_the_results": {"notes": ["Charges from +4 to −2 were calculated, in a supercell of 110 atoms whose images lie 11.0 Å apart. There, at one mean-value k-point, away from Γ, VASP relaxed 81 defect structures with PBEsol, and then, with r²SCAN, the best at each charge that the defect held. A relaxation stops, often at its first step in the second functional, once it is predicted to gain under 4 meV more in the first or 8 meV in the second, and that gain is counted. One that runs out of steps may have up to 50 meV left. The size correction (after Kumagai and Oba) uses a static permittivity of 25 to 53 by axis, from our DFT code's perturbation theory with r²SCAN. That functional gives this crystal next to no gap, so the permittivity is a rough one, from a coarse k-mesh that avoids the points of high symmetry. Each of three sites of C had its own search through the charges. The numbers here are for the site C1, on which the defect costs least in PBEsol at a charge of 0. Of the four sites that C has, only three were calculated.", "The band edges are HSE06's, by our DFT code, 0.3 eV apart. Aligned by the mean electrostatic potential, HSE06's valence-band top lies 0.24 eV below r²SCAN's, and its conduction-band bottom 0.01 eV above r²SCAN's, whose gap is 0.05 eV with the supercell's settings. Unless it is said below, a deep level stays put while those edges move, so its depth changes by that edge's shift.", "The defect's levels aren't settled, since the search for a trapped hole found only one that has at most a quarter of its orbital on any one atom, and whose depth this method can't give.", "What follows is what came out all the same, and none of it is settled. The states that are counted give no level in the gap.", "At a charge of 0, it has 6 Y at 2.71 to 2.80 Å, where C had 6 Y at 2.45 to 2.63 Å.", "At a charge of +2 it can rearrange, but the best such structure that was found misses being stable by 0.42 eV where it comes nearest: it has 1 C at 2.15 Å and 2 Y at 2.68 Å, where C had 6 Y at 2.45 to 2.63 Å (of which 4 Y are now 2.81 to 3.17 Å away), and lies 0.6 Å off the site, and one C atom has moved 1.0 Å towards the defect's site.", "Formation energy, not settled: 1.13 eV with the Fermi level in mid-gap (1.13 eV at the valence-band top and 1.13 eV at the conduction-band bottom), under the conditions of growth that favour the defect most, with chemical potentials, counted from the elements at 0 K, of −0.59 eV for Si and −0.01 eV for C, in equilibrium with solid SiC from the Materials Project and solid Y₃Si₂C₂ from our own calculations.", "The levels on the other sites are only for information, and are from r²SCAN's energies, counted from HSE06's valence-band top. On C3 it costs 1.68 eV more in mid-gap, and has no level in the gap. On C4 it costs 2.18 eV more in mid-gap, and has (+2/0) at 0.11 eV.", "These further numbers aren't settled. A state at a charge of +1 isn't counted, since a carrier might trap itself more deeply. If it is counted, then by r²SCAN's own states, at +4, +3, +2, +1 and 0, (+1/0) lies 0.07 eV above the valence-band top. At a charge of +1 the search for a trapped hole found one that is bound by 0.02 eV, but only 18% of it lies on its leading atom. The distortion that traps the hole costs 0.21 eV, so that its light would peak at 0.07 eV.", "Another form of this crystal is 4 meV per atom lower, so this one may be unstable to a distortion that this supercell can't hold.", "The remaining notes are on the crystal's structure and ground state.", "The ground state's bands, in r²SCAN, touch or overlap only slightly, and that functional can close a real gap."]}, "run_times": {"this_property": ["Our DFT code, r²SCAN single point (22 atoms, 30 k-points): 10 s on 4 vCPUs (AMD EPYC).", "Our DFT code, r²SCAN single point (22 atoms, 120 k-points): 8 s on 16 vCPUs (AMD EPYC).", "Our DFT code, r²SCAN single point with band energies, 3 runs (22 atoms): from 8 s (72 k-points, bands at 4 k-points) to 21 s (80 k-points, bands at 149 k-points) on 16 vCPUs (AMD EPYC), summing to 39 s.", "Our DFT code, HSE06 single point with band energies, 2 runs (22 atoms, 56 k-points): 4.2 min (bands at 5 k-points) and 4.7 min (bands at 3 k-points) on 16 vCPUs (AMD EPYC).", "Our DFT code, r²SCAN DFPT permittivity and Born charges with their ground state (22 atoms, 24 k-points): 1.9 min on 16 vCPUs (AMD EPYC).", "Our DFT code, r²SCAN DFPT Γ-point phonons with their ground state (22 atoms, 24 k-points): 13 min on 16 vCPUs (AMD EPYC).", "pydefect, finite-size charge corrections, 93 runs: 2 to 17 s each on 4 vCPUs, summing to 6.6 min.", "Its runs, timed or not, include those on the perfect crystal, and any on an element, but not those behind its hull of competing phases."]}}